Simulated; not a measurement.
{"formula": "BaN2", "space_group": "I4/mmm", "property": "magnetic ground state among collinear orders", "method": {"name": "r²SCAN", "program": "dft", "known_error": "On metals with no moment on V to Ni or in an f shell in our tests, it told rightly whether a magnet has a net moment or is an antiferromagnet in 4 of 7, gave moments to 7 of 18 that have no magnetic order, and made weak magnets' moments several times too large. Its competing phases and elements may have used any of our builds. Put on one zero, their energies agreed within 0.13 meV per atom in nine of ten, but about one magnetic run in fifty ended in another state."}, "notes": ["The moments are spins alone, and a site's is that within a sphere whose radius is about 0.4 of its atom's shortest bond.", "r²SCAN makes azides too stable beside N₂. So an azide can seem stable though the real one would release energy by giving off N₂."], "caution": "Some of these results are doubtful; see the notes after them.", "structure": {"cell": {"a": 4.103, "c": 6.65}, "sites": [["Ba", "2a", 0, 0, 0], ["N", "4e", 0, 0, 0.4065]], "relaxed_in": "r²SCAN", "starting_structure": "a calculated one from the Alexandria database"}, "values": {"magnetic_order": "antiferromagnetic", "kind_of_order_is_decided_in_this_method": true, "net_moment_μB_per_formula_unit": 0.0, "site_moments_μB": {"N": [0.24, -0.24]}, "list_of_orders": [{"order": "the ground state's order (spins opposed in all of the N–N pairs at 3.56 Å)", "energy_meV_per_magnetic_atom": -54}, {"order": "spins opposed in half of the N–N pairs at 3.56 Å", "energy_meV_per_magnetic_atom": -25}, {"order": "parallel spins (0.1 μB on N)", "energy_meV_per_magnetic_atom": 0}, {"order": "no moments", "energy_meV_per_magnetic_atom": 1.8}]}, "ground_state": {"method": "r²SCAN", "program": "dft", "energy_above_hull_meV_per_atom": 0}, "notes_on_the_results": {"notes": ["By their coarse meshes of k-points, the list's energies can be several meV off.", "Spins are parallel out to 1.24 Å, and opposed in all of the N–N pairs at 3.57 Å and in none at 4.10 Å. The spins form alternating (100) layers, 2.1 Å apart. Only some starts reach its moments, and DFT often gives such a metal moments that the real one lacks, so this one's may not be real.", "This is the lowest state found from five collinear starts. The list's distances and energies, per N, are from rougher runs with fewer k-points, on the structure relaxed from parallel spins. With the two compared states relaxed and with the full k-points, this state lies 58 meV per N below the state without moments.", "The ground state's bands, in r²SCAN, touch or overlap only slightly, and that functional can close a real gap."]}}